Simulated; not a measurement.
{"film": "Ru", "face": "Ru(0001)", "precursor": "Ru(cod)(CO)3", "co_reactants": ["O3", "H2"], "abbreviations": {"cod": "1,5-cyclooctadiene, C8H12"}, "about": "A calculated cycle of thermal atomic layer deposition (ALD), in growth on one face of the film itself, so it says nothing of nucleation on another material. Its values are calculated, and use a measurement only where they say so. The precursor and the process may never have been tried, and volatility wasn't calculated. * marks an adsorbed species, (g) a gas and (s) a solid. Formulas show which atoms are joined, and no multiple bonds.", "caveat": "In rev-vdW-DF2's tests of this slab with Cl, CO and an adatom, a finer k-mesh than the energies' moved an energy of adsorption by up to 0.01 eV (0.5%), a wider cell (where the site was the same) by 0.01 eV (0.6%), and more held layers by 0.07 eV (3.3%), where the percentages are of those energies' mean size.", "series": ["Thermal ALD on Ru(0001) with O3 and then H2, in which the metal's precursor changes", "Thermal ALD on Ru(0001) from Ru(cod)(CO)3, in which the co-reactant changes", "Thermal ALD from Ru(cod)(CO)3 and O3 and then H2, in which the film or its face changes"], "conditions": "Ru(cod)(CO)3 at 10 Pa for 2 s, then O3 at 100 Pa for 10 s, then H2 at 100 Pa for 10 s, each followed by 5 s in vacuum.", "method": {"slab": "The slab was cut from the crystal at rev-vdW-DF2's lattice (a = 2.711, c = 4.276 Å), and is 6.4 Å thick, with its lowest 50% of atoms held.", "dft": "Plane-wave PAW DFT in our DFT code. Each adsorbed fragment and each step was calculated alone on a slab about 11 to 14 Å wide. Learned potentials proposed poses and paths, and rev-vdW-DF2 gave the structures and the adsorbates' harmonic vibrations. r²SCAN+rVV10, optB88-vdW and RPBE are single points on those. optB88-vdW is close kin to rev-vdW-DF2, so their agreement shows little. RPBE has no dispersion, and can leave a molecule unbound on those structures, which acts as a false barrier to its landing, so its kinetics means little for bulky precursors.", "network": "The steps were listed by rule: the loss of each ligand, the scissions of small fragments, chosen transfers of H and of ligands, and the ways to volatile products. A step outside that list may be faster. A metal complex or silane that any of our cycles doses is taken only in the pose in which it lands, even where a step makes it on the face. Some have a form that is lower by 0.2 to about 2 eV, so such a step can be far too slow. A larger ligand breaks down only by the one or two routes that a rough search with the learned potential PET-MAD found easiest, and takes H in one order. That choice matters: for one Ru precursor, adding other cycles' carbon fragments cut the growth 7 to 600 times, and the precursor's own deposition thousands of times.", "rates": "Harmonic transition-state theory, on the adsorbates' own modes less a saddle's lowest, with those under 50 cm⁻¹ raised to that, and ideal gases with their full entropy. There's no tunnelling, and equivalent paths count once. Diffusion and a molecule's landing in its adsorbed state are assumed to have no barrier. An atom joins or leaves a solid, with no barrier, as a bare adatom. On a flat face a lone one usually lies well above the solid, so the last ligand may leave more easily at a real step or island. A metal atom can also do so with one of the face's O, as at a kink, and in a further run with one halogen. Either can give etching, which may or may not be real. Where DFT's layers of a compound film's own elements, or of Al or Zn, gather into islands, atoms also pass straight between those and the solids, which can speed etching as well as growth, though a step's values are a lone adatom's. Other atoms first have to leave theirs.", "simulation": "Our own mean-field rate equations, with 15 sites a nm² and nothing fitted to measurements, ran from the clean face for up to 100 cycles. Residues can go on building up for thousands, so even a growth that isn't marked as still changing may later fall, or stop. By-products never return, one with a metal, Si or B but no C or H leaves no faster than its vapour pressure in that functional allows (where it isn't also a reactant, and the calculated solids and 100 Pa of O2 can make it up; RPBE's is often many powers of ten above the others', and can give false etching), and the face keeps its structure. In a cycle, residues stay on top and block the face, and a solid that their chemical potentials favour is only noted. The precursor was also run by itself, on the steps that all its cycles on this face share, and once more with its metal's carbides, nitrides, oxides and phosphides free to grow and one atomic layer of the film within reach. Any carbon of its own can also become graphite, with no barrier, in a third such run, and in no other. In those three its own O, and its N except on a nitride, are crowded as its other fragments are. No other solid has a surface of its own, so the model can miss the growth of an oxide that ends a real window. The cycles ended sooner only where they repeated exactly, or were very slow to integrate. Any others are marked as still changing if their deposit varied by over 5% plus 0.005 atoms a nm² in the last 30, unless they swing. A swing's mean can depend on the time steps. Bare foreign adatoms that are under 1e-20 a site name no solid, unless the face also holds islands of them, or bare carbon chains.", "crowding": "A fragment's binding weakens as in DFT's layers of it, or of one with the same two or more atoms other than H, and steeply beyond the densest, which a small cell can make too sharp for a large ligand. Any other, and NH3, is raised by the layer's spreading pressure times its van der Waals footprint, and if it's volatile by at most its binding. Any attraction in DFT's layers is left out, unless single atoms gather into islands. A gas with a calculated vapour pressure counts as volatile above 1e-4 Pa, a sharp switch that can itself start or stop the growth. Only this cycle's own layers lend their curves, so another cycle on this face may crowd the same fragment differently. A molecule that may lie on top of the layer takes almost no room, so one that evaporates slowly can pile up past a layer. A metal complex's saddle is raised as its reactants are, and any other by the mean of its two sides. There are no hydrogen bonds between unlike species, so NH3 and H2O are hindered too much. In 5678 of our rev-vdW-DF2 calculations of a fragment or a saddle in a layer of another, made after this rule was chosen, the mean rise was 0.52 eV, and 0.80 eV by this rule, whose mean error was 0.50 eV (77% of the rises' mean size). 40% of those layers were of O, CO, Cl or F, and 75% on pure metals. A full layer can jam, since a step's products need their whole size in it, which can give a false lack of growth. Growth can be very sensitive to those sizes: making one residue 7% smaller cut one cycle's a hundredfold, and giving fragments that differ only in H their own sizes, in place of one, moved some onsets by over 200 K, in several functionals alike. The model also assumes that H crowds only H, that bare metal atoms crowd only each other, that a co-reactant's own O, N, halogen, Si, B, Al or Zn species crowd only each other (but for O beside a halide or oxide precursor), and that all the rest crowd each other. In DFT's layers those groups do crowd each other. The assumption stands in for a real layer's defects and for reactions on top of it, so the groups' amounts can add up to more than a real face holds. One further run has a single group. Where a layer was calculated in two cells, and its lone fragment binds more strongly in the wider one than in the narrower, that gain is left out, as is any smaller repulsion."}, "checks_against_measurements": ["This model missed our pass mark against published processes (70% of each outcome right, and temperatures within 50 K, better than guessing their median and 75% in order). So did an earlier version, whose cases guided its changes. It ran at its own doses, on flat faces, and is fitted to no case, but wasn't built blind to any. Growth counted, self-limited or not, at any temperature that the paper tried, unless one foreign solid stayed favoured. The figures are rev-vdW-DF2's. Its new cases are too few for a pass. Of 6 processes that grew the metal, it grew it in 3, but all of those are just old cases with one more dose. In 6 that grew an oxide or a nitride, it grew no metal, but nothing else either. For 7 precursors, its temperatures of decomposition were a mean 219 K from the published ones (42% of the absolute temperature; +162 K with its sign), or 120 K (23%; +40 K) if their carbon can become graphite, against 85 K for guessing their median. Many of the published ones are only upper bounds, and one is disputed. On the old cases, which are no test of the changes, it grew the metal in 19 of the 24 that did (RPBE in 4, and rev-vdW-DF2 in 2 if every adsorbate crowds every other), and wrongly in 3 of the 11 that didn't. It was off by 78 K (16%; +58 K) in 18 lowest reported temperatures of growth, against 47 K for guessing, and by 267 K (50%; +255 K) in 8 of decomposition, or 126 K (24%; +37 K) with graphite, against 86 K. Temperatures outside 50 to 650 °C count as those ends, and without graphite 9 of the 15 precursors didn't decompose below 650 °C. Most of the processes that grew the metal burn the ligands of Ru, Rh or Ir, and none confirms the model's growth from a chloride, or of a silicide or an aluminide.", "Against the tabulated enthalpies of 26 whole reactions of 12 precursors (halides, carbonyls and RuO₄), for each molecule of precursor, the mean absolute error was 1.57 eV (47% of the mean size) in rev-vdW-DF2, 1.59 (47%) in r²SCAN+rVV10, 1.94 (57%) in optB88-vdW and 1.76 (52%) in RPBE. Every one was too far uphill in every method, so the methods' spread doesn't show this error. VASP repeated three of them in all but RPBE, and was a further 0.05 to 0.36 eV uphill (2% to 13% of the error). In rev-vdW-DF2, 93 differences between them of over 0.3 eV (5.1 on average) were 15% off, and 95% had the right sign. So rev-vdW-DF2 missed our pass mark (0.5 eV and 15%). For 3 that burn two precursors' ligands, the mean absolute error was 5.53 eV (8.9% of the mean size) in rev-vdW-DF2, 4.46 (7.1%) in r²SCAN+rVV10, 5.67 (9.1%) in optB88-vdW and 4.88 (7.8%) in RPBE. So rev-vdW-DF2 missed our pass mark (the same).", "Against 15 barriers of small molecules on Ru, Rh, Ir and NiAl, derived from measurements (three are those of functionals that match molecular beams, one of them RPBE), the mean absolute error was 0.41 eV (46% of the mean size) in rev-vdW-DF2, 0.50 (55%) in r²SCAN+rVV10, 0.35 (39%) in optB88-vdW and 0.16 (18%) in RPBE. On average rev-vdW-DF2 put the 7 from the gas 0.56 eV (77%) too low, the 5 splittings on the surface 0.29 eV (31%) too low and the 3 recombinations 0.28 eV (22%) too high. In rev-vdW-DF2, 29 differences between them of over 0.2 eV (0.87 on average) were 58% off, and 86% had the right sign. So rev-vdW-DF2 missed our pass mark (0.2 eV and 25%, with differences under 50% off and 85% right in sign). RPBE met it. Trends between faces are barely tested. No measured case had a halogen, a precursor or a large ligand, or was on Mo or a silicide.", "Against 9 binding energies of H, O and small molecules on Ru, Rh and Ir, derived from measurements, the mean absolute error was 0.33 eV (29% of the mean size) in rev-vdW-DF2, 0.49 (43%) in r²SCAN+rVV10, 0.33 (29%) in optB88-vdW and 0.29 (25%) in RPBE. In rev-vdW-DF2, all of them were too strong. RPBE's error is mostly that of NH₃ and two alkanes, which it binds too weakly or not at all. In rev-vdW-DF2, 7 differences between them of over 0.2 eV (0.61 on average) were 25% off, and 100% had the right sign. So rev-vdW-DF2 missed our pass mark (0.2 eV and 25%, with differences under 50% off and 85% right in sign). Trends between faces are barely tested. No measured case had a halogen, a precursor or a large ligand, or was on Mo or a compound."], "this_network": {"fragments": 102, "steps": {"with a saddle": 169, "with no saddle on their lowest proposed path": 3, "with an estimated top": 5, "dropped, since a fragment of theirs falls apart by itself": 1}, "layers": 11}, "how_steps_are_given": "Each functional's list is the reaction energy and the barrier (electronic, in eV), and log10 of the rate constant per second at 200, 300 and 400 °C. All are for the bare face, and count from reactants that lie apart, so crowding changes them. A rate is the constant times each reactant's coverage, and a landing's is for one site at its dose's pressure. The bonds and the prefactor are rev-vdW-DF2's, and the prefactor goes with the electronic barrier at 300 °C. The lists of fastest steps rank only scissions, chosen transfers and desorption, and not additions or most other reverse steps, which may be faster.", "cycle": {"simulation": "rev-vdW-DF2's at 350 °C", "outcome": "self-limited growth", "its last cycle's balance for each Ru atom, to two figures, without traces but with side reactions, which an endless supply of gas can make huge": "Ru(cod)(CO)3(g) + 7e+06 O3(g) → Ru(s) + 8 CO2(g) + 3 CO(g) + 1e+07 O2(g) + 6 H2O(g)", "route": "One closed route along that cycle's net flows, for one unit of Ru. Others run beside it, so its net reaction needn't be the balance. On balance this route takes up no H2.", "net": {"reaction": "Ru(cod)(CO)3(g) + 22 O3(g) → Ru(s) + 8 CO2(g) + 3 CO(g) + 22 O2(g) + 6 H2O(g)", "electronic energy, and free energy at 200, 300 and 400 °C with each gas at 1 bar, in eV": {"rev-vdW-DF2": [-71.99, -83.09, -85.44, -87.73], "r²SCAN+rVV10": [-82.2, -93.31, -95.65, -97.95], "optB88-vdW": [-73.14, -84.24, -86.59, -88.88], "RPBE": [-75.64, -86.74, -89.09, -91.38]}, "agreement": "The functionals agree on the sign at 300 °C, where they differ by up to 10.21 eV, or 11% of its mean size.", "by_other_methods": {"about": "Enthalpy at 298 K, partly from measurement. The gases and the solid's free atoms are in each method, in Gaussians, with rev-vdW-DF2's vibrations. The atoms condense by their elements' measured enthalpies of sublimation (CRC Handbook, 2000), and a compound forms from its elements in rev-vdW-DF2. It has no spin–orbit coupling, whose lowering of a heavy atom would put deposition further downhill. No rate or simulation uses it. Against the tabulated enthalpies of 12 reductions of gaseous halides and oxides by H₂, the mean absolute error was 0.46 eV (20% of the mean size) in ωB97M-V, 0.55 (23%) in ωB97M(2) and 0.35 (15%) in CCSD(T). So ωB97M-V missed our pass mark (0.5 eV and 15%). On the 26 reactions by which the slabs' methods were checked, the mean absolute error was 0.72 eV (21% of the mean size) in ωB97M-V, 0.85 (25%) in ωB97M(2) and 0.32 (9.4%) in CCSD(T). On the 3 that burn ligands, the mean absolute error was 1.68 eV (2.7% of the mean size) in ωB97M-V, 1.68 (2.7%) in ωB97M(2) and 0.32 (2.1%) in CCSD(T) (on the 1 that gave a value). No scored case had Rh or Ir.", "enthalpy_at_25_°C_eV": {"CCSD(T)": -81.31, "ωB97M-V": -88.27, "ωB97M(2)": -86.63}}}, "doses": [{"dose": "Ru(cod)(CO)3", "sum": "Ru(cod)(CO)3(g) → Ru(s) + 2 CCHCHC* + 3 CO(g) + 4 H2(g)", "steps": [{"step": "Ru(cod)(CO)3(g) → Ru(cod)(CO)3*", "rev-vdW-DF2": [-4.11, 0.0, 3.7, 3.6, 3.6], "r²SCAN+rVV10": [-4.78, 0.0, 3.7, 3.6, 3.6], "optB88-vdW": [-3.94, 0.0, 3.7, 3.6, 3.6], "RPBE": [-1.34, 0.0, 3.7, 3.6, 3.6]}, {"step": "Ru(cod)(CO)3* → Ru(cod)(CO)2* + CO*", "rev-vdW-DF2": [-0.42, 0.06, 12.4, 12.5, 12.7], "r²SCAN+rVV10": [-0.41, 0.07, 12.2, 12.4, 12.6], "optB88-vdW": [-0.45, 0.0, 13.0, 13.1, 13.1], "RPBE": [-0.8, 0.0, 13.0, 13.1, 13.1], "bonds_at_the_saddle": "Ru–O 2.50 Å", "log10_prefactor": 13.1}, {"step": "Ru(cod)(CO)2* → Ru(cod)(CO)* + CO*", "rev-vdW-DF2": [-0.04, 0.49, 9.0, 9.9, 10.6], "r²SCAN+rVV10": [-0.02, 0.54, 8.5, 9.5, 10.2], "optB88-vdW": [-0.12, 0.34, 10.6, 11.2, 11.7], "RPBE": [-0.46, 0.23, 11.7, 12.2, 12.5], "bonds_at_the_saddle": "Ru–C 2.83 Å", "log10_prefactor": 14.2}, {"step": "Ru(cod)(CO)* → Ru(cod)* + CO*", "rev-vdW-DF2": [0.17, 0.29, 10.3, 10.7, 11.0], "r²SCAN+rVV10": [0.11, 0.22, 11.1, 11.4, 11.6], "optB88-vdW": [0.15, 0.31, 10.2, 10.6, 10.9], "RPBE": [0.15, 0.53, 7.8, 8.7, 9.3], "bonds_at_the_saddle": "Ru–O 2.52 Å", "log10_prefactor": 13.3}, {"step": "Ru(cod)* → Ru(cyclo[CCH2CH2CHCHCH2CH2CH])* + H*", "rev-vdW-DF2": [-0.49, 0.21, 11.7, 11.9, 12.0], "r²SCAN+rVV10": [-0.56, 0.21, 11.7, 11.9, 12.0], "optB88-vdW": [-0.36, 0.32, 10.6, 11.0, 11.2], "RPBE": [-0.09, 0.35, 10.3, 10.7, 11.0], "bonds_at_the_saddle": "C–H 1.53 Å", "log10_prefactor": 13.7}, {"step": "Ru(cyclo[CCH2CH2CHCHCH2CH2CH])* → Ru* + cyclo[CCH2CH2CHCHCH2CH2CH]*", "note": "Its top isn't a converged saddle, but is held where a learned potential's was.", "rev-vdW-DF2": [-0.08, 1.02, 2.7, 4.5, 5.8], "r²SCAN+rVV10": [-0.18, 1.01, 2.8, 4.5, 5.8], "optB88-vdW": [0.08, 1.02, 2.7, 4.5, 5.8], "RPBE": [0.38, 1.38, -1.1, 1.3, 3.1], "log10_prefactor": 13.4}, {"step": "cyclo[CCH2CH2CHCHCH2CH2CH]* → cyclo[CCCH2CH2CHCHCH2CH2]* + H*", "rev-vdW-DF2": [-0.56, 0.07, 13.0, 13.1, 13.1], "r²SCAN+rVV10": [-0.59, 0.08, 13.0, 13.1, 13.1], "optB88-vdW": [-0.55, 0.08, 13.0, 13.1, 13.1], "RPBE": [-0.55, 0.06, 13.0, 13.1, 13.1], "bonds_at_the_saddle": "C–H 1.49 Å", "log10_prefactor": 13.7}, {"step": "cyclo[CCCH2CH2CHCHCH2CH2]* → cyclo[CCCH2CH2CHCHCH2CH]* + H*", "rev-vdW-DF2": [-0.34, 0.29, 11.2, 11.5, 11.8], "r²SCAN+rVV10": [-0.36, 0.3, 11.1, 11.4, 11.7], "optB88-vdW": [-0.2, 0.44, 9.6, 10.2, 10.7], "RPBE": [-0.14, 0.49, 9.1, 9.8, 10.3], "bonds_at_the_saddle": "C–H 1.57 Å", "log10_prefactor": 14.1}, {"step": "cyclo[CCCH2CH2CHCHCH2CH]* → cyclo[CCCH2CH2CCHCH2CH]* + H*", "rev-vdW-DF2": [-0.15, 0.31, 11.0, 11.4, 11.7], "r²SCAN+rVV10": [-0.15, 0.32, 10.8, 11.3, 11.6], "optB88-vdW": [-0.11, 0.34, 10.6, 11.1, 11.4], "RPBE": [-0.08, 0.37, 10.3, 10.9, 11.2], "bonds_at_the_saddle": "C–H 1.64 Å", "log10_prefactor": 14.1}, {"step": "cyclo[CCCH2CH2CCHCH2CH]* → cyclo[CCCH2CH2CCCH2CH]* + H*", "rev-vdW-DF2": [-0.38, 0.26, 11.3, 11.7, 11.9], "r²SCAN+rVV10": [-0.47, 0.22, 11.8, 12.1, 12.3], "optB88-vdW": [-0.32, 0.32, 10.7, 11.2, 11.5], "RPBE": [-0.32, 0.32, 10.8, 11.2, 11.5], "bonds_at_the_saddle": "C–H 1.50 Å", "log10_prefactor": 14.0}, {"step": "cyclo[CCCH2CH2CCCH2CH]* → CCH2CH2CCCH2CHC*", "rev-vdW-DF2": [-0.95, 0.44, 8.4, 9.2, 9.7], "r²SCAN+rVV10": [-1.05, 0.43, 8.5, 9.3, 9.8], "optB88-vdW": [-0.97, 0.46, 8.2, 9.0, 9.6], "RPBE": [-1.09, 0.41, 8.7, 9.4, 9.9], "bonds_at_the_saddle": "C–C 1.92 Å", "log10_prefactor": 13.0}, {"step": "CCH2CH2CCCH2CHC* → CCH2CH2CCCHCHC* + H*", "rev-vdW-DF2": [-0.16, 0.68, 7.8, 8.8, 9.5], "r²SCAN+rVV10": [-0.22, 0.69, 7.8, 8.8, 9.5], "optB88-vdW": [-0.06, 0.84, 6.2, 7.4, 8.4], "RPBE": [-0.02, 0.82, 6.4, 7.6, 8.5], "bonds_at_the_saddle": "C–H 1.55 Å", "log10_prefactor": 14.8}, {"step": "CCH2CH2CCCHCHC* → CCHCH2CCCHCHC* + H*", "rev-vdW-DF2": [-0.14, 0.5, 8.7, 9.5, 10.0], "r²SCAN+rVV10": [-0.2, 0.46, 9.1, 9.8, 10.3], "optB88-vdW": [-0.07, 0.58, 7.8, 8.8, 9.4], "RPBE": [0.02, 0.67, 6.9, 8.0, 8.7], "bonds_at_the_saddle": "C–H 1.56 Å", "log10_prefactor": 13.9}, {"step": "CCHCH2CCCHCHC* → CCH2CHC* + CCHCHC*", "rev-vdW-DF2": [-0.5, 0.86, 4.6, 6.2, 7.2], "r²SCAN+rVV10": [-0.59, 0.9, 4.2, 5.8, 6.9], "optB88-vdW": [-0.45, 0.92, 4.1, 5.7, 6.8], "RPBE": [-0.54, 0.88, 4.4, 6.0, 7.0], "bonds_at_the_saddle": "C–C 1.90 Å", "log10_prefactor": 13.7}, {"step": "CCH2CHC* → CCHCHC* + H*", "rev-vdW-DF2": [-0.41, 0.36, 10.3, 10.8, 11.1], "r²SCAN+rVV10": [-0.47, 0.34, 10.6, 11.0, 11.3], "optB88-vdW": [-0.33, 0.46, 9.3, 9.9, 10.4], "RPBE": [-0.29, 0.48, 9.1, 9.8, 10.3], "bonds_at_the_saddle": "C–H 1.50 Å", "log10_prefactor": 14.0}, {"step": "CO* → CO(g)", "times": "3", "rev-vdW-DF2": [2.03, 2.03, -5.3, -1.7, 0.8], "r²SCAN+rVV10": [2.22, 2.22, -7.3, -3.4, -0.6], "optB88-vdW": [1.99, 1.99, -4.8, -1.3, 1.1], "RPBE": [1.65, 1.65, -1.2, 1.7, 3.7], "log10_prefactor": 16.2}, {"step": "2 H* → H2*, with no saddle by assumption", "times": "4", "note": "Many starts of H2* fell apart as they relaxed on the learned potential PET-MAD, so the simulation lets it split and rejoin with no saddle, beside any path that has one. DFT didn't test that.", "reaction_energy_eV": {"rev-vdW-DF2": 0.71, "r²SCAN+rVV10": 0.77, "optB88-vdW": 0.67, "RPBE": 0.66}}, {"step": "H2* → H2(g)", "times": "4", "rev-vdW-DF2": [0.52, 0.52, 9.1, 9.9, 10.5], "r²SCAN+rVV10": [0.69, 0.69, 7.3, 8.5, 9.3], "optB88-vdW": [0.44, 0.44, 9.9, 10.6, 11.1], "RPBE": [0.28, 0.28, 11.6, 12.0, 12.3], "log10_prefactor": 14.5}, {"step": "Ru* → Ru(s)", "reaction_energy_eV": {"rev-vdW-DF2": -1.34, "r²SCAN+rVV10": -1.37, "optB88-vdW": -1.26, "RPBE": -1.24}}]}, {"dose": "O3", "sum": "2 CCHCHC* + 22 O3(g) → 8 CO2(g) + 2 H2(g) + 22 O2(g) + 6 O*", "steps": [{"step": "CCHCHC* → CHCHC* + C*", "times": "2", "rev-vdW-DF2": [0.28, 1.3, -0.4, 1.9, 3.6], "r²SCAN+rVV10": [0.14, 1.3, -0.4, 2.0, 3.6], "optB88-vdW": [0.3, 1.33, -0.7, 1.7, 3.4], "RPBE": [0.34, 1.35, -1.0, 1.5, 3.2], "bonds_at_the_saddle": "C–C 2.00 Å", "log10_prefactor": 13.4}, {"step": "O3(g) → O2* + O*", "times": "22", "note": "No minimum was found for O3*, whose pieces stand for it.", "rev-vdW-DF2": [-5.37, 0.0, 5.1, 5.0, 5.0], "r²SCAN+rVV10": [-5.83, 0.0, 5.1, 5.0, 5.0], "optB88-vdW": [-5.46, 0.0, 5.1, 5.0, 5.0], "RPBE": [-4.38, 0.0, 5.1, 5.0, 5.0]}, {"step": "CHCHC* → CCHC* + H*", "times": "2", "rev-vdW-DF2": [0.09, 0.65, 7.6, 8.6, 9.3], "r²SCAN+rVV10": [0.06, 0.66, 7.5, 8.5, 9.2], "optB88-vdW": [0.17, 0.73, 6.7, 7.9, 8.7], "RPBE": [0.14, 0.7, 7.0, 8.1, 8.9], "bonds_at_the_saddle": "C–H 1.67 Å", "log10_prefactor": 14.3}, {"step": "CCHC* → CHC* + C*", "times": "2", "rev-vdW-DF2": [-0.33, 0.91, 4.3, 5.9, 7.1], "r²SCAN+rVV10": [-0.47, 0.86, 4.7, 6.3, 7.4], "optB88-vdW": [-0.3, 0.95, 3.9, 5.6, 6.8], "RPBE": [-0.27, 0.96, 3.7, 5.5, 6.7], "bonds_at_the_saddle": "C–C 1.90 Å", "log10_prefactor": 13.9}, {"step": "CHC* + O* → CHCO*", "times": "2", "rev-vdW-DF2": [0.84, 2.14, -9.6, -5.6, -2.8], "r²SCAN+rVV10": [0.98, 2.37, -12.0, -7.6, -4.5], "optB88-vdW": [0.85, 2.1, -9.2, -5.3, -2.5], "RPBE": [0.65, 2.05, -8.7, -4.9, -2.2], "bonds_at_the_saddle": "C–O 1.81 Å", "log10_prefactor": 13.2}, {"step": "CHCO* → CO* + CH*", "times": "2", "rev-vdW-DF2": [-0.89, 0.36, 10.0, 10.6, 11.1], "r²SCAN+rVV10": [-0.95, 0.43, 9.3, 10.1, 10.6], "optB88-vdW": [-0.99, 0.34, 10.2, 10.8, 11.3], "RPBE": [-1.11, 0.26, 11.1, 11.5, 11.9], "bonds_at_the_saddle": "C–C 1.74 Å", "log10_prefactor": 13.8}, {"step": "O2* → O2(g)", "times": "22", "rev-vdW-DF2": [1.0, 1.0, 5.8, 7.5, 8.7], "r²SCAN+rVV10": [0.82, 0.82, 7.7, 9.1, 10.1], "optB88-vdW": [1.02, 1.02, 5.5, 7.3, 8.5], "RPBE": [0.36, 0.36, 12.6, 13.1, 13.1], "log10_prefactor": 16.3}, {"step": "CH* → C* + H*", "times": "2", "rev-vdW-DF2": [0.05, 0.84, 5.2, 6.6, 7.6], "r²SCAN+rVV10": [-0.04, 0.82, 5.4, 6.8, 7.8], "optB88-vdW": [0.11, 0.9, 4.6, 6.1, 7.2], "RPBE": [0.12, 0.9, 4.7, 6.2, 7.2], "bonds_at_the_saddle": "C–H 1.62 Å", "log10_prefactor": 14.1}, {"step": "C* + O* → CO*", "times": "6", "rev-vdW-DF2": [0.25, 2.28, -10.4, -6.1, -3.2], "r²SCAN+rVV10": [0.44, 2.51, -12.7, -8.1, -4.8], "optB88-vdW": [0.18, 2.3, -10.6, -6.3, -3.3], "RPBE": [-0.21, 2.21, -9.6, -5.5, -2.6], "bonds_at_the_saddle": "C–O 1.77 Å", "log10_prefactor": 13.9}, {"step": "CO* + O* → CO2*", "times": "8", "rev-vdW-DF2": [1.39, 1.67, -4.9, -1.8, 0.4], "r²SCAN+rVV10": [1.45, 1.85, -6.7, -3.3, -0.9], "optB88-vdW": [1.46, 1.68, -5.0, -1.9, 0.3], "RPBE": [1.5, 1.68, -4.9, -1.8, 0.3], "bonds_at_the_saddle": "O–C 1.69 Å", "log10_prefactor": 12.9}, {"step": "CO2* → CO2(g)", "times": "8", "rev-vdW-DF2": [0.5, 0.5, 10.9, 11.8, 12.4], "r²SCAN+rVV10": [0.74, 0.74, 8.3, 9.7, 10.6], "optB88-vdW": [0.45, 0.45, 11.4, 12.2, 12.8], "RPBE": [-0.37, 0.0, 13.0, 13.1, 13.1], "log10_prefactor": 16.2}, {"step": "2 H* → H2*, with no saddle by assumption", "times": "2", "values": "as above"}, {"step": "H2* → H2(g)", "times": "2", "values": "as above"}]}, {"dose": "H2", "sum": "6 H2(g) + 6 O* → 6 H2O(g)", "steps": [{"step": "H2(g) → H2*", "times": "6", "rev-vdW-DF2": [-0.52, 0.0, 5.8, 5.7, 5.7], "r²SCAN+rVV10": [-0.69, 0.0, 5.8, 5.7, 5.7], "optB88-vdW": [-0.44, 0.0, 5.8, 5.7, 5.7], "RPBE": [-0.28, 0.0, 5.8, 5.7, 5.7]}, {"step": "H2* → 2 H*, with no saddle by assumption", "times": "6", "note": "Many starts of H2* fell apart as they relaxed on the learned potential PET-MAD, so the simulation lets it split and rejoin with no saddle, beside any path that has one. DFT didn't test that.", "reaction_energy_eV": {"rev-vdW-DF2": -0.71, "r²SCAN+rVV10": -0.77, "optB88-vdW": -0.67, "RPBE": -0.66}}, {"step": "H* + O* → OH*", "times": "12", "rev-vdW-DF2": [0.73, 1.64, -3.7, -0.7, 1.5], "r²SCAN+rVV10": [0.81, 1.77, -5.1, -1.8, 0.5], "optB88-vdW": [0.7, 1.64, -3.7, -0.7, 1.5], "RPBE": [0.67, 1.62, -3.5, -0.5, 1.6], "bonds_at_the_saddle": "O–H 1.33 Å", "log10_prefactor": 13.8}, {"step": "2 OH* → H2O* + O*", "times": "6", "rev-vdW-DF2": [-0.2, 0.33, 9.9, 10.3, 10.6], "r²SCAN+rVV10": [-0.18, 0.43, 8.9, 9.5, 10.0], "optB88-vdW": [-0.21, 0.33, 9.9, 10.4, 10.7], "RPBE": [-0.39, 0.18, 11.5, 11.7, 11.8], "bonds_at_the_saddle": "O–H 1.30 Å, H–O 1.16 Å", "log10_prefactor": 13.3}, {"step": "H2O* → H2O(g)", "times": "6", "rev-vdW-DF2": [0.61, 0.61, 9.0, 9.9, 10.6], "r²SCAN+rVV10": [0.74, 0.74, 7.6, 8.8, 9.6], "optB88-vdW": [0.61, 0.61, 9.0, 10.0, 10.6], "RPBE": [0.17, 0.17, 13.0, 13.1, 13.1], "log10_prefactor": 15.3}]}]}, "competing_reactions": {"fastest_steps_of_each_reactant_and_ligand": {"Ru(cod)(CO)3*": [{"step": "Ru(cod)(CO)3* → Ru(cod)(CO)2* + CO*", "values": "as above"}, {"step": "Ru(cod)(CO)3* → Ru(cyclo[CCH2CH2CHCHCH2CH2CH])(CO)3* + H*", "rev-vdW-DF2": [-0.36, 0.36, 10.6, 11.0, 11.3], "r²SCAN+rVV10": [-0.44, 0.35, 10.8, 11.1, 11.4], "optB88-vdW": [-0.15, 0.51, 9.0, 9.7, 10.2], "RPBE": [0.13, 0.68, 7.2, 8.2, 8.9], "bonds_at_the_saddle": "C–H 1.52 Å", "log10_prefactor": 14.2}, {"step": "Ru(cod)(CO)3* + O* → Ru(cyclo[CCH2CH2CHCHCH2CH2CH])(CO)3* + OH*", "note": "Its top isn't a converged saddle, but is held where a learned potential's was.", "rev-vdW-DF2": [0.37, 1.99, -5.5, -2.0, 0.5], "r²SCAN+rVV10": [0.36, 2.07, -6.3, -2.7, -0.1], "optB88-vdW": [0.54, 2.03, -5.9, -2.3, 0.2], "RPBE": [0.8, 2.11, -6.8, -3.0, -0.4], "log10_prefactor": 15.5}, {"step": "Ru(cod)(CO)3* → Ru(cod)(CO)3(g)", "rev-vdW-DF2": [4.11, 4.11, -23.3, -15.6, -10.2], "r²SCAN+rVV10": [4.78, 4.78, -30.4, -21.5, -15.3], "optB88-vdW": [3.94, 3.94, -21.4, -14.1, -8.9], "RPBE": [1.34, 1.34, 6.3, 8.8, 10.5], "log10_prefactor": 20.6}], "H2*": [{"step": "H2* → 2 H*", "rev-vdW-DF2": [-0.71, 0.04, 13.0, 13.1, 13.1], "r²SCAN+rVV10": [-0.77, 0.02, 13.0, 13.1, 13.1], "optB88-vdW": [-0.67, 0.05, 13.0, 13.1, 13.1], "RPBE": [-0.66, 0.04, 13.0, 13.1, 13.1], "bonds_at_the_saddle": "H–H 1.18 Å", "log10_prefactor": 13.4}, {"step": "H2* → H2(g)", "values": "as above"}], "cod*": [{"step": "cod* → cyclo[CCH2CH2CHCHCH2CH2CH]* + H*", "rev-vdW-DF2": [-0.43, 0.15, 12.5, 12.6, 12.7], "r²SCAN+rVV10": [-0.47, 0.15, 12.5, 12.6, 12.7], "optB88-vdW": [-0.38, 0.2, 12.0, 12.2, 12.4], "RPBE": [-0.34, 0.22, 11.8, 12.0, 12.2], "bonds_at_the_saddle": "C–H 1.54 Å", "log10_prefactor": 14.0}, {"step": "cod* + O* → cyclo[CCH2CH2CHCHCH2CH2CH]* + OH*", "rev-vdW-DF2": [0.3, 1.26, 1.0, 3.1, 4.7], "r²SCAN+rVV10": [0.33, 1.35, -0.1, 2.3, 4.0], "optB88-vdW": [0.32, 1.28, 0.7, 2.9, 4.5], "RPBE": [0.33, 1.28, 0.7, 2.9, 4.5], "bonds_at_the_saddle": "C–H 1.47 Å, H–O 1.27 Å", "log10_prefactor": 14.2}, {"step": "cod* → cod(g)", "rev-vdW-DF2": [2.36, 2.36, -7.3, -2.7, 0.5], "r²SCAN+rVV10": [2.85, 2.85, -12.5, -7.0, -3.1], "optB88-vdW": [2.04, 2.04, -3.9, 0.2, 3.0], "RPBE": [0.11, 0.11, 13.0, 13.1, 13.1], "log10_prefactor": 18.1}], "CO*": [{"step": "CO* → CO(g)", "values": "as above"}, {"step": "CO* → C* + O*", "rev-vdW-DF2": [-0.25, 2.03, -8.7, -5.1, -2.5], "r²SCAN+rVV10": [-0.44, 2.07, -9.1, -5.4, -2.8], "optB88-vdW": [-0.18, 2.13, -9.8, -5.9, -3.2], "RPBE": [0.21, 2.42, -12.9, -8.5, -5.4], "bonds_at_the_saddle": "C–O 1.77 Å", "log10_prefactor": 12.8}]}, "the_precursor_alone": {"about": "One dose and purge of the precursor on the clean face at 400 °C, in rev-vdW-DF2's simulation.", "gases_given_off_less_taken_up_per_nm2": {"H2(g)": 8.8, "CO(g)": 6.6, "Ru(cod)(CO)3(g)": -2.2}, "left_on_each_nm2": {"CCHCHC*": 4.3, "CCHC*": 0.15}, "one_of_its_routes": "Ru(cod)(CO)3(g) → Ru(s) + 2 CCHCHC* + 3 CO(g) + 4 H2(g)", "steps": [{"step": "Ru(cod)(CO)3(g) → Ru(cod)(CO)3*", "values": "as above"}, {"step": "Ru(cod)(CO)3* → Ru(cod)(CO)2* + CO*", "values": "as above"}, {"step": "Ru(cod)(CO)2* → Ru(cod)(CO)* + CO*", "values": "as above"}, {"step": "Ru(cod)(CO)* → Ru(cod)* + CO*", "values": "as above"}, {"step": "Ru(cod)* → Ru(cyclo[CCH2CH2CHCHCH2CH2CH])* + H*", "values": "as above"}, {"step": "Ru(cyclo[CCH2CH2CHCHCH2CH2CH])* → Ru* + cyclo[CCH2CH2CHCHCH2CH2CH]*", "values": "as above"}, {"step": "cyclo[CCH2CH2CHCHCH2CH2CH]* → cyclo[CCCH2CH2CHCHCH2CH2]* + H*", "values": "as above"}, {"step": "cyclo[CCCH2CH2CHCHCH2CH2]* → cyclo[CCCH2CH2CHCHCH2CH]* + H*", "values": "as above"}, {"step": "cyclo[CCCH2CH2CHCHCH2CH]* → cyclo[CCCH2CH2CCHCH2CH]* + H*", "values": "as above"}, {"step": "cyclo[CCCH2CH2CCHCH2CH]* → cyclo[CCCH2CH2CCCH2CH]* + H*", "values": "as above"}, {"step": "cyclo[CCCH2CH2CCCH2CH]* → CCH2CH2CCCH2CHC*", "values": "as above"}, {"step": "CCH2CH2CCCH2CHC* → CCH2CH2CCCHCHC* + H*", "values": "as above"}, {"step": "CCH2CH2CCCHCHC* → CCHCH2CCCHCHC* + H*", "values": "as above"}, {"step": "CCHCH2CCCHCHC* → CCH2CHC* + CCHCHC*", "values": "as above"}, {"step": "CCH2CHC* → CCHCHC* + H*", "values": "as above"}, {"step": "CO* → CO(g)", "times": "3", "values": "as above"}, {"step": "2 H* → H2*, with no saddle by assumption", "times": "4", "values": "as above"}, {"step": "H2* → H2(g)", "times": "4", "values": "as above"}, {"step": "Ru* → Ru(s)", "values": "as above"}]}, "by_thermodynamics": {"about": "Each reactant's most favourable overall reaction by itself or with the film, whatever its rate, among the calculated solids and this network's gases, by rev-vdW-DF2's free energy at 300 °C.", "Ru(cod)(CO)3": {"reaction": "Ru(cod)(CO)3(g) → Ru(s) + 13/2 C(s) + 3/2 CO2(g) + 3 CH4(g)", "electronic energy, and free energy at 200, 300 and 400 °C with each gas at 1 bar, in eV": {"rev-vdW-DF2": [-4.5, -6.75, -7.18, -7.59], "r²SCAN+rVV10": [-4.63, -6.88, -7.31, -7.72], "optB88-vdW": [-4.47, -6.72, -7.14, -7.55], "RPBE": [-4.09, -6.34, -6.77, -7.18]}, "agreement": "The functionals agree on the sign at 300 °C, where they differ by up to 0.54 eV, or 8% of its mean size."}, "O3": {"reaction": "3/2 Ru(s) + O3(g) → 3/2 RuO2(s)", "electronic energy, and free energy at 200, 300 and 400 °C with each gas at 1 bar, in eV": {"rev-vdW-DF2": [-6.59, -5.51, -5.3, -5.09], "r²SCAN+rVV10": [-7.4, -6.32, -6.11, -5.9], "optB88-vdW": [-7.05, -5.96, -5.75, -5.54], "RPBE": [-5.23, -4.15, -3.94, -3.73]}, "agreement": "The functionals agree on the sign at 300 °C, where they differ by up to 2.17 eV, or 41% of its mean size."}, "H2": "none"}, "decomposition_in_the_gas": {"method": "Single points in Gaussian bases in our DFT code, on PBE0-D3(BJ) structures, for the single steps that a search with the learned potential OrbMol-v2 found likeliest. Saddles have transition-state theory's rates, and bonds that break without one a ceiling, from rejoining at every collision. The rates are for 10 Pa of the vapour in 100 Pa of N2, and are forward ones alone, so less is lost where the products rejoin. Surfaces, chains and routes of several steps aren't counted, and can be far faster. Against 5 measured rates of silanes' and aluminium alkyls' eliminations at high pressure, the rates were off by a mean factor of 18.1 in ωB97M-V, 19.8 in PBE0-D3(BJ) and 86.0 in r²SCAN-D4. As free-energy barriers, in ωB97M-V, 8 differences between them of over 0.2 eV (0.68 on average) were 29% off, and 100% had the right sign. So ωB97M-V missed our pass mark (tenfold, with differences under 50% off and 85% right in sign). No transition metal's rate was checked, nor the slowing at low pressure. These rates aren't in the simulation.", "Ru(cod)(CO)3": {"fastest_at_400_°C": "Ru(cod)(CO)3 → Ru(cod)(CO)2 + CO", "doubts": ["A cyclic diene can pass its hydrogens to the metal and on to another ligand, or lose them as H2, in several steps, which the total lacks."], "log10 of a ceiling on the calculated channels' forward rate per second at 200, 300 and 400 °C": {"ωB97M-V": [3.3, 5.7, 6.6], "PBE0-D3(BJ)": [1.6, 4.5, 6.2], "r²SCAN-D4": [1.6, 4.5, 6.2], "ωB97M(2)": [2.2, 5.0, 6.4], "CCSD(T)": [3.5, 5.8, 6.6]}}, "O3": {"fastest_at_400_°C": "O3 → O2 + O", "log10 of a ceiling on the calculated channels' forward rate per second at 200, 300 and 400 °C": {"ωB97M-V": [0.5, 1.8, 2.7], "PBE0-D3(BJ)": [0.5, 1.8, 2.7], "r²SCAN-D4": [-1.4, 0.2, 1.4], "ωB97M(2)": [0.3, 1.6, 2.5], "CCSD(T)": [-1.6, 0.1, 1.3]}}, "H2": {"fastest_at_400_°C": "H2 → 2 H", "log10 of a ceiling on the calculated channels' forward rate per second at 200, 300 and 400 °C": {"ωB97M-V": [-39.8, -31.6, -25.8], "PBE0-D3(BJ)": [-38.0, -30.1, -24.5], "r²SCAN-D4": [-39.4, -31.3, -25.6], "ωB97M(2)": [-39.8, -31.6, -25.8], "CCSD(T)": [-40.2, -31.9, -26.1]}}}}, "simulated_growth": {"about": "Simulated every 25 °C. Growth is the metal's atoms a nm² in the last cycle, and counts from 0.15. It's unlimited, as in chemical vapour deposition, if it's over 30 or if a dose of the precursor by itself still deposits over a quarter as much after 200 to 1,900 s of it, on the shared steps, which lack any traps or routes that this cycle's add. That deposit may then still be changing, by tenfold or more. What one reactant deposits otherwise is named at about that share, and etching is a net loss of the metal. Such rates assume an endless supply of gas. Self-limited growth needn't be saturated, since the cycle may clear the residues that stop a reactant by itself. A window is where growth is self-limited, the metal's share of the deposit is within 9 at.% of the film's, the precursor doesn't go on depositing with its residues, and no foreign solid is named. One is named only if it's favoured at the end of every dose (in unlimited growth, of the precursor's), among the elements and the incomplete set of compounds, nearly all binary, that were calculated. The face also has to hold over one atom a nm² of each of its foreign elements, even if only in whole ligands, so a solid may be favoured within a window too. Of several, the one that gains most for each of its atoms is named, though another may be more stable. Where the cycles swing, and no solid passes that test in all of them, one that passes it in over half of them is named. All four functionals put every checked deposition from a halide, a carbonyl or RuO4 too far uphill, by about half of its enthalpy's mean size, so a lack of growth, or etching, may be false even where they agree.", "doubt": "The precursor's carbon has no sink in the model's main runs, so any that stays shuts the face, and limits the growth by assumption. A lack of deposition by the precursor alone, or a window's upper end, is therefore no sign that it's stable. In the other limit, if its carbon can also become graphite with no barrier, which may be too easy, the precursor alone first goes on depositing at 325 °C in rev-vdW-DF2. Only bare C atoms and chains become graphite, so any other fragments can jam the face, and delay that by over 100 K. At 300 °C in rev-vdW-DF2; 325 to 375 °C in optB88-vdW; 350 to 400 °C in RPBE the cycles don't settle, but swing, and their mean is given. Such swings need the model's uniform layer, and may not be real. Up to 400 °C the film is etched as RuO4 in only some functionals (375 °C in RPBE), so that may be their error. Whether rev-vdW-DF2 has a window rests on which adsorbates are assumed to crowd each other.", "rev-vdW-DF2": {"outcomes": {"50 to 125 °C": "no growth of Ru, with solid RuO2 favoured", "150 to 175 °C": "no growth of Ru", "200 to 275 °C": "no growth of Ru, with solid C favoured", "300 to 650 °C": "self-limited growth"}, "°C": [100, 150, 200, 250, 300, 350, 400], "Ru in a cycle": [0, 0, 0, 0, 1.3, 2.2, 2.2], "Ru from the precursor alone, with no sink for its carbon": [0, 0, 0, 0, 0, 0, 0], "Ru from the precursor alone, if its residues can form solids, and its carbon graphite, with no barrier": [0, 0, 0, 0, 0, 2.2, 2.7], "where_the_layer_swings_from_cycle_to_cycle_so_that_the_last_ones'_mean_is_given": "300 °C", "C left in broken ligands by its first dose": [12, 17, 18, 18, 18, 18, 18], "at_275_°C_where_the_cycles_give_no_growth": {"left_on_each_nm2": {"CCHCHC*": 4.3, "O*": 3.8}, "most_limiting_step": "CCHCHC* → CHCHC* + C*, in the dose and purge of O3. Its barrier on the bare face is 1.30 eV. Made ten times faster both ways, it raises the growth a few cycles later from 0.0014 to 0.25, the most of 42 tried that pile up no residue. Over the last 20 of 200 more cycles the mean growth is 1.2 with that haste, and 0.0014 without."}}, "r²SCAN+rVV10": {"outcomes": {"50 to 175 °C": "no growth of Ru, with solid RuO2 favoured", "200 °C": "no growth of Ru", "225 to 300 °C": "no growth of Ru, with solid C favoured", "325 to 650 °C": "self-limited growth"}, "°C": [100, 150, 200, 250, 300, 350, 400], "Ru in a cycle": [0, 0, 0, 0, 0.0051, 2.2, 2.2], "Ru from the precursor alone, with no sink for its carbon": [0.012, 0, 0, 0, 0, 0, 0], "Ru from the precursor alone, if its residues can form solids, and its carbon graphite, with no barrier": [0.012, 0, 0, 0, 0, 2.2, 2.3], "C left in broken ligands by its first dose": [11, 13, 18, 18, 18, 18, 18], "at_300_°C_where_the_cycles_give_no_growth": {"left_on_each_nm2": {"CCHCHC*": 4.3, "O*": 3.8, "CCHC*": 0.061}, "most_limiting_step": "CH3* + H* → CH4*, in the dose and purge of H2. Its barrier on the bare face is 1.28 eV. Made ten times faster both ways, it raises the growth a few cycles later from 0.0051 to 1.9, the most of 42 tried that pile up no residue. Over the last 20 of 200 more cycles the mean growth is 1.9 with that haste, and 0.0051 without."}}, "optB88-vdW": {"outcomes": {"50 to 150 °C": "no growth of Ru, with solid RuO2 favoured", "175 to 325 °C": "no growth of Ru, with solid C favoured", "350 °C": "self-limited growth, with solid C favoured", "375 to 650 °C": "self-limited growth"}, "°C": [100, 150, 200, 250, 300, 350, 400], "Ru in a cycle": [0, 0, 0, 0, 0, 0.38, 2.2], "Ru from the precursor alone, with no sink for its carbon": [0, 0, 0, 0, 0, 0, 0], "Ru from the precursor alone, if its residues can form solids, and its carbon graphite, with no barrier": [0, 0, 0, 0, 0, 0, 2.2], "where_the_layer_swings_from_cycle_to_cycle_so_that_the_last_ones'_mean_is_given": "325 to 375 °C", "C left in broken ligands by its first dose": [15, 20, 20, 19, 18, 18, 18], "at_325_°C_where_the_cycles_give_no_growth": {"left_on_each_nm2": {"CCHCHC*": 4.2, "O*": 3.8, "CCHCH2CCCHCHC*": 0.069}}}, "RPBE": {"outcomes": {"50 to 150 °C": "no growth of Ru, with solid RuO2 favoured", "175 °C": "no growth of Ru", "200 to 350 °C": "no growth of Ru, with solid C favoured", "375 °C": "etching, with solid C favoured", "400 °C": "no growth of Ru", "425 to 475 °C": "self-limited growth", "500 to 650 °C": "etching"}, "°C": [100, 150, 200, 250, 300, 350, 400], "Ru in a cycle": [0, 0, 0, 0, 0, -0.12, 0.021], "Ru from the precursor alone, with no sink for its carbon": [0, 0.017, 0, 0, 0, 0, 0], "Ru from the precursor alone, if its residues can form solids, and its carbon graphite, with no barrier": [0, 0.017, 0, 0, 0, 0, 0], "where_the_layer_swings_from_cycle_to_cycle_so_that_the_last_ones'_mean_is_given": "350 to 400 °C", "C left in broken ligands by its first dose": [14, 19, 19, 19, 19, 19, 18], "at_400_°C_where_the_cycles_give_no_growth": {"left_on_each_nm2": {"O*": 2.7, "CCHCHC*": 2.0, "CCHCHCC*": 0.1, "CCHC*": 0.076}}}, "rev-vdW-DF2, if every adsorbate crowds every other": {"50 to 150 °C": "no growth of Ru, with solid RuO2 favoured", "175 °C": "no growth of Ru", "200 to 375 °C": "no growth of Ru, with solid C favoured", "400 to 550 °C": "self-limited growth, with solid C favoured", "575 to 650 °C": "self-limited growth"}}, "one_simulated_cycle": {"about": "Cycle 3 of rev-vdW-DF2's simulation at 350 °C, on each nm². Only the largest amounts are given.", "doses": [{"dose": "Ru(cod)(CO)3", "gases_given_off_less_taken_up": {"H2(g)": 8.8, "CO(g)": 6.6, "Ru(cod)(CO)3(g)": -2.2}, "left_after_its_purge": {"CCHCHC*": 4.2, "O*": 3.2, "CCHCHCC*": 0.099, "CCHC*": 0.08}}, {"dose": "O3", "gases_given_off_less_taken_up": {"O2(g)": 23000000, "O3(g)": -15000000, "CO2(g)": 18, "H2(g)": 3.8, "H2O(g)": 0.54}, "left_after_its_purge": {"O*": 16}}, {"dose": "H2", "gases_given_off_less_taken_up": {"H2(g)": -13, "H2O(g)": 13}, "left_after_its_purge": {"O*": 3.2}}]}, "simulated_window_up_to_400_°C": {"rev-vdW-DF2": "300 to 400 °C", "r²SCAN+rVV10": "325 to 400 °C", "optB88-vdW": "375 to 400 °C", "RPBE": "none", "agreement": "The functionals disagree on whether there is one.", "rev-vdW-DF2, if every adsorbate crowds every other": "none", "what the precursor's own deposition leaves of each window if its carbon can also become graphite with no barrier": {"rev-vdW-DF2": "300 °C", "r²SCAN+rVV10": "325 °C", "optB88-vdW": "375 °C"}, "caveat": "Within rev-vdW-DF2's window, a long dose of the precursor by itself favours solid C. It might go on decomposing on that solid, which the model can't show, so a real window may end far lower.", "solids_within_a_cycle": "At 350 °C rev-vdW-DF2 favours solid C after Ru(cod)(CO)3, by 0.88 eV an atom; and RuO2 after O3, by 0.77 eV an atom. The model keeps such atoms on top, for another dose to remove, so a real film may be less pure, or that solid.", "self-limited growth, without the window's other conditions": {"rev-vdW-DF2": "300 to 400 °C", "r²SCAN+rVV10": "325 to 400 °C", "optB88-vdW": "350 to 400 °C", "RPBE": "none"}}}